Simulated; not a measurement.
{"formula": "Lu2WO6", "space_group": "P2_12_12_1", "property": "point defect", "of": {"defect": "W vacancy"}, "method": {"name": "HSE06 supercell at one k-point, with the atoms held where r²SCAN left them after a search in PBEsol, and corrected for its size", "program": "VASP 6.6.1, with our DFT code for the band gap and the permittivities, and pydefect 0.10.1 for the correction"}, "notes": ["Charges from +4 to −6 were calculated, in a supercell of 72 atoms whose images lie 10.3 Å apart. There, at one mean-value k-point, away from Γ, VASP relaxed 113 defect structures with PBEsol, and then, with r²SCAN, the best at each charge that the defect held. A relaxation stops, often at its first step in the second functional, once it is predicted to gain under 4 meV more in the first or 8 meV in the second, and that gain is counted. One that runs out of steps may have up to 50 meV left. The size correction (after Kumagai and Oba) uses a static permittivity of 17.1 to 19.3 by axis.", "Only the nearest neighbours are listed, so longer bonds may be left out.", "In such a compound of W, HSE06's gap may be too wide as well as too narrow, and the levels' depths err with it.", "The remaining notes are on the crystal's structure and ground state.", "In a wide-gap oxide of Ti, V, Nb, Ta, Mo or W, the gap in r²SCAN is typically 0 to 15% below the measured edge of absorption, by our tests.", "With spin–orbit coupling a gap in r²SCAN is usually too narrow, so it needn't be nearer the real one than the gap without."], "caution": "Some of these results are doubtful; see the notes after them.", "values": {"host_band_gap_eV": 4.97, "stable_charges": null, "transition_levels": [{"charges": "+4/+3", "above_valence_band_eV": null, "below_conduction_band_eV": null}, {"charges": "+3/+1", "above_valence_band_eV": null, "below_conduction_band_eV": null}, {"charges": "+1/-1", "above_valence_band_eV": 1.97, "below_conduction_band_eV": 3.0}, {"charges": "-1/-3", "above_valence_band_eV": null, "below_conduction_band_eV": null}, {"charges": "-3/-4", "above_valence_band_eV": 2.77, "below_conduction_band_eV": 2.2}, {"charges": "-4/-6", "above_valence_band_eV": null, "below_conduction_band_eV": null}]}, "structure": {"cell": {"a": 5.135, "b": 8.94, "c": 9.753}, "sites": [["Lu", "4a", 0.0147, 0.1038, 0.4674], ["Lu", "4a", 0.04, 0.2194, 0.8736], ["W", "4a", 0.0376, 0.4948, 0.3448], ["O", "4a", 0.09, 0.8421, 0.032], ["O", "4a", 0.1778, 0.6381, 0.8182], ["O", "4a", 0.1776, 0.9543, 0.302], ["O", "4a", 0.1975, 0.6412, 0.2345], ["O", "4a", 0.2345, 0.1155, 0.0699], ["O", "4a", 0.2468, 0.5896, 0.4955]], "relaxed_in": "r²SCAN", "starting_structure": "a calculated one from the Alexandria database"}, "ground_state": {"method": "r²SCAN", "program": "our DFT code", "energy_above_hull_meV_per_atom": 25, "magnetic_order": "none"}, "notes_on_the_results": {"notes": ["VASP then ran HSE06 on eleven of the defect's structures and on the perfect cell, with the atoms held. Those are the states that were stable in r²SCAN or might become so, and the hybrid hasn't tested any other charge. The valence-band top is the perfect cell's highest level, moved by r²SCAN's step from its k-point to the true top, and the gap of 5.0 eV is HSE06's by our DFT code. These values leave out spin–orbit coupling, which narrows the ground state's gap by 0.15 eV.", "The study in r²SCAN has these doubts. At a charge of +3, but for the move of the valence-band top to HSE06's, holes are bound hardly more deeply than in the perfect crystal, if at all, and may lie on the host. So that charge isn't counted. The closed shell at a charge of +2 came out unstable beside a stable open one, from whose structure it wasn't started. So a lower form or spin of it may have been missed, and its energy and levels aren't settled. The closed shell at a charge of −2 came out unstable beside a stable open one, from whose structure it wasn't started. So a lower form or spin of it may have been missed, and its energy and levels aren't settled. That charge may be the lowest in mid-gap, so the energy there isn't settled. With the Fermi level at the conduction-band bottom, Lu on W's site and a distant vacancy of Lu together cost 1.9 eV less, so there this vacancy may turn into such a pair. Whether a charge more positive than +2 is stable isn't known, since that turns on an energy that this method can't give. The hybrid ran only on its structures, so a level beside a charge of +3, +2 and −2 isn't settled here either.", "A hybrid can put a charge's structures and spins in another order than r²SCAN does, and tends to favour bonds between anions. So any other one that r²SCAN had relaxed was to be repeated too, if by r²SCAN's differences of energy it would come within 0.2 eV of being stable in HSE06, or within 0.8 eV where it has more such bonds than r²SCAN's choice. That added three runs, at a charge of +4, +1 and −2. For the charge of +1, another structure lies 0.11 eV below the first one that HSE06 ran, and takes its place. r²SCAN had put it 0.07 eV above its own choice.", "As the Fermi level rises through the gap, the defect's charge seems to go from +4 to +3, then +1, then −1, then −3, then −4, then −6. (+4/+3) isn't settled, and came out 0.06 eV above the valence-band top and 4.91 eV below the conduction-band bottom. (+3/+1) isn't settled, and came out 1.63 eV above the valence-band top and 3.33 eV below the conduction-band bottom. It takes more than one electron at once (negative U), and there the charge +2 lies 0.62 eV higher. (+1/−1) lies 1.97 eV above the valence-band top and 3.00 eV below the conduction-band bottom. It takes more than one electron at once (negative U), and there the charge 0 lies 1.02 eV higher. (−1/−3) isn't settled, and came out 2.53 eV above the valence-band top and 2.44 eV below the conduction-band bottom. It takes more than one electron at once, but there the charge −2 lies 0.07 eV higher, so near that a negative U isn't shown. (−3/−4) lies 2.77 eV above the valence-band top and 2.20 eV below the conduction-band bottom.", "At a charge of −6, one Lu atom nearby moves 1.1 Å towards the site, and then has 6 O at 2.13 to 2.44 Å, while 2 other Lu atoms move 0.9 to 1.0 Å towards the site. At a charge of −4, one Lu atom nearby moves 1.1 Å towards the site, and then has 5 O at 2.08 to 2.44 Å, while 2 other Lu atoms move 0.6 to 0.7 Å towards the site, and two O have formed a bond of 1.50 Å. At a charge of −3, with one unpaired electron and 86% of the atoms' spin on two O, one Lu atom nearby moves 1.1 Å towards the site, and then has 5 O at 2.10 to 2.47 Å, while one other Lu atom moves 0.6 Å towards the site, and two O have formed a bond of 1.39 Å. At a charge of −1, with one unpaired electron and 90% of the atoms' spin on two O, one O atom nearby moves 1.0 Å, and then has 1 O at 1.47 Å, while 3 other O atoms move 0.6 to 0.8 Å, and 4 atoms have between them formed 2 O–O bonds of 1.37 to 1.47 Å. At a charge of +1, with one unpaired electron and 95% of the atoms' spin on two O, one O atom nearby moves 1.2 Å away from the site, and then has 1 O at 1.50 Å, while 3 other O atoms move 0.6 to 0.9 Å, and 6 atoms have between them formed 3 O–O bonds of 1.38 to 1.50 Å. At a charge of +3, with one unpaired electron and 94% of the atoms' spin on two O, one O atom nearby moves 1.3 Å towards the site, and then has 2 O at 1.44 Å, while 2 other O atoms move 1.0 to 1.3 Å, and 7 atoms have between them formed 4 O–O bonds of 1.33 to 1.49 Å. At a charge of +4, one O atom nearby moves 1.7 Å, into the empty site, and then has 2 O at 1.39 Å, while 2 other O atoms move 1.0 to 1.3 Å, and 7 atoms have between them formed 4 O–O bonds of 1.33 to 1.50 Å.", "At a charge of −3, HSE06 leaves a force of 2.3 eV/Å, net of any in the perfect cell, on an atom, so that state might gain up to some tenths of an eV by relaxing.", "At a charge of −4 at least one starting structure didn't settle, or rearranged the whole cell, and is left out. At a charge of −4 or above, the vacancy's holes can bond the anions around it in many ways. So further starting structures brought those anions together, or moved one towards the empty site. The most promising new structures, if any, were also relaxed in r²SCAN, and count where it finds them clearly lower. A still lower one isn't ruled out. That near the valence-band top, and at so high a charge, (+4/+3) may not lie in the gap at all, given the error of the correction for the cell's size. At a charge of −6 the correction for the cell's size is 4.5 eV. It takes the charge as a point, and hasn't been tested here at so high a charge, so what rests on that state is less sure than usual.", "At one or more charges, the potentials at the distant atoms, on which the correction for the supercell's size is aligned, disagree among themselves. So that correction is unusually uncertain there, and the values that it's likeliest to spoil aren't given.", "The remaining notes are on the crystal's structure and ground state.", "The crystal lies 25 meV per atom above another structure of this formula, a measured one (COD 7712111) in space group P2/c.", "The ground state's band edges weren't searched for again with spin–orbit coupling, so its gap with that may be too wide."], "on_the_method": {"known_error": "This sort of defect wasn't checked systematically, but donors' levels deeper than 0.1 eV were 0.3 eV from measured ones on average, and anion vacancies' 0.5 eV."}}, "run_times": {"this_property": ["Our DFT code, r²SCAN single point (36 atoms, 24 k-points): 34 s on 4 vCPUs (AMD EPYC).", "Our DFT code, HSE06 single point with band energies (36 atoms, 18 k-points, bands at 3 k-points): 5.7 min on 16 vCPUs (AMD EPYC).", "Our DFT code, r²SCAN single point with band energies (36 atoms, 54 k-points, bands at 4 k-points): 16 s on 16 vCPUs (AMD EPYC).", "Our DFT code, r²SCAN DFPT Γ-point phonons, permittivity and Born charges with their ground state (36 atoms, 24 k-points, further k-points of its own for the field's response): 3.0 min on 16 vCPUs (AMD EPYC).", "pydefect, finite-size charge corrections, 131 runs: 2 to 4 s each on 4 vCPUs, summing to 4.7 min.", "Its runs, timed or not, include those on the perfect crystal, and the semilocal search for the defect's structures."]}}